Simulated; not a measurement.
{"formula": "RbZr2(PO4)3", "space_group": "R-3c", "property": "point defect", "of": {"defect": "interstitial Zr"}, "method": {"name": "r²SCAN supercell at one k-point, searched from several starting structures in PBEsol, corrected for its size, and set against HSE06's band edges", "program": "VASP 6.6.1, with our DFT code for the band edges and the permittivity, and pydefect 0.10.1 for the correction"}, "notes": ["Charges from +4 to 0 were calculated, in a supercell of 108 atoms whose images lie 9.6 Å apart. There, at one mean-value k-point, away from Γ, VASP relaxed 16 defect structures with PBEsol, and then, with r²SCAN, the best at each charge that the defect held. A relaxation stops, often at its first step in the second functional, once it is predicted to gain under 4 meV more in the first or 8 meV in the second, and that gain is counted. One that runs out of steps may have up to 50 meV left. The size correction (after Kumagai and Oba) uses a static permittivity of 9.5 to 9.7 by axis.", "The remaining notes are on the crystal's structure and ground state.", "The gap in r²SCAN is typically 20 to 30% too narrow, by our tests."], "caution": "Some of these results are doubtful; see the notes after them.", "structure": {"cell": {"a": 8.707, "c": 24.529}, "sites": [["Rb", "6b", 0, 0, 0], ["Zr", "12c", 0, 0, 0.1511], ["P", "18e", 0.2848, 0, 0.25], ["O", "36f", 0.0262, 0.2017, 0.9004], ["O", "36f", 0.0548, 0.2143, 0.2009]], "relaxed_in": "r²SCAN", "starting_structure": "a calculated one from the Materials Cloud three-dimensional crystals database, as copied in the data set Massive Atomic Diversity"}, "values": {"host_band_gap_eV": 6.33, "stable_charges": [4, 3, 1, 0], "further_charges_may_be_stable": true, "transition_levels": [{"charges": "+4/+3", "above_valence_band_eV": 2.88, "below_conduction_band_eV": 3.45}, {"charges": "+3/+1", "above_valence_band_eV": 4.09, "below_conduction_band_eV": 2.23}, {"charges": "+1/0", "above_valence_band_eV": 6.11, "below_conduction_band_eV": 0.21}], "formation_energy_with_fermi_level_at_valence_band_top_eV": {"+4": -9.47, "+3": -6.59, "+2": -2.39, "+1": 1.59, "0": 7.71}, "formation_energy_with_fermi_level_in_mid_gap_eV": 2.89, "growth_for_these_energies": {"favours_the_defect": "most", "chemical_potentials_from_elements_at_0_K_eV": {"Zr": -3.92}, "in_equilibrium_with": ["solid Rb₂Zr(PO₄)₂ from OQMD", "solid ZrO₂ from the Materials Project", "solid RbP₇ (structure by analogy)"]}, "opposite_growth": {"chemical_potentials_from_elements_at_0_K_eV": {"Zr": -10.46}, "in_equilibrium_with": ["O₂ gas at 1000 K and 1 bar", "solid ZrP₂O₇ (structure by analogy)", "solid RbPO₃ from the Materials Project"], "adds_to_formation_energy_eV": 6.53}, "unpaired_electrons": {"+4": 0, "+3": 1, "+1": 1, "0": 0}, "capture_of_a_carrier": {"charge_before": 4, "captures": "electron", "zero_phonon_line_eV": 3.45, "relaxation_energy_eV": 1.13, "mean_phonon_energy_meV": 72, "huang_rhys_factor": 15.6, "classical_barrier_to_nonradiative_capture_eV": 1.19, "emission_peak_if_radiative_eV": 2.32, "emission_width_at_300_K_eV": 0.71}}, "ground_state": {"method": "r²SCAN", "program": "our DFT code", "energy_above_hull_meV_per_atom": 0, "magnetic_order": "none"}, "notes_on_the_results": {"notes": ["Aligned by the mean electrostatic potential, HSE06's valence-band top lies 0.81 eV below r²SCAN's, and its conduction-band bottom 0.38 eV above r²SCAN's, whose gap is 5.13 eV with the supercell's settings. Unless it is said below, a deep level stays put while those edges move, so its depth changes by that edge's shift.", "The level (+3/+1) takes more than one electron at once (negative U), and there the charge +2 lies 0.11 eV higher.", "At a charge of +4, it has 7 O at 2.14 to 2.29 Å. At a charge of +3, with one unpaired electron and 91% of the atoms' spin on one Zr, it has 7 O at 2.19 to 2.49 Å. At a charge of +1, with one unpaired electron and 85% of the atoms' spin on one Zr, it has 5 O at 1.94 to 2.35 Å, and one P atom has moved 1.3 Å away from it. At a charge of 0, it has 6 O at 2.26 to 2.74 Å.", "From its element at 0 K, whatever else that would form, it costs 3.92 eV less.", "At a charge of +4 the defect can capture an electron from the conduction-band bottom, which frees 3.45 eV. The atoms then move, by 3.4 amu^½ Å in mass-weighted distance, and give 1.13 eV to phonons, so the emission peaks at 2.32 eV. Of that relaxation, 0.36 eV is the correction for the cell's size, mostly for the ions' polarisation beyond it. The motion and its forces are only those within the cell. By the forces that set off that motion, the phonons' mean energy is 72 meV, and so the Huang–Rhys factor is 16. That makes the band 0.67 eV wide at half its height in the cold, and 0.71 eV at 300 K. The two states' parabolas cross 1.2 eV up, which is the classical barrier to capture without light. Any error in HSE06's gap passes into these energies. Stiff modes rule the phonons' mean energy, so the Huang–Rhys factor is a lower bound. The electron is taken from its band's edge, though by this method it first traps itself in this crystal, by 0.84 eV, which would lower the zero-phonon line by as much. In our tests in GaN, this method's emission peaks were 0.15 to 0.9 eV too low.", "Where Zr has a partly filled d or f shell, its levels are less sure, since r²SCAN misplaces such a shell. No run was made at a negative charge, since the search stops where PBEsol shows no level of the defect's own for more electrons, so such a state isn't ruled out.", "O₂ is taken as no richer than at 1000 K and 1 bar, and all else is at 0 K. With the Fermi level less than 2.37 eV above the valence-band top its energy is below zero, so it would form until it had pushed the Fermi level back.", "The size correction reaches 3.2 eV, so the energy at a charge of +4 and +3 is less sure. Each charge's spin was chosen at a k-point that splits degenerate levels, and in PBEsol unless another came close there, so a higher one may be the true one. Only its likeliest places were calculated, so a lower one may have been missed. Only the nearest neighbours are listed, so longer bonds may be left out. HSE06 often makes so wide a gap too narrow, by a few tenths of an eV or, in the widest, by over 2 eV, so levels may lie further from one edge or both than is given, and one just inside the true gap may be missed. The edges' error also passes into the formation energies of charged states, and of those with a shallow or localised carrier."], "on_the_method": {"known_error": "This sort of defect wasn't checked systematically, but donors' levels deeper than 0.1 eV were 0.4 eV from measured ones on average, and anion vacancies' 0.6 eV; formation energies were 0.5 eV off for Schottky and Frenkel pairs, nearly all in halides, and a like calculation of neutral oxygen vacancies was 0.8 eV off."}}, "run_times": {"this_property": ["Our DFT code, r²SCAN single point (36 atoms, 25 k-points): 17 s on 4 vCPUs (Intel Xeon).", "Our DFT code, HSE06 single point with band energies (36 atoms, 16 k-points, bands at 2 k-points): 89 s on 16 vCPUs (AMD EPYC).", "Our DFT code, r²SCAN single point with band energies (36 atoms, 50 k-points, bands at 4 k-points): 13 s on 16 vCPUs (Intel Xeon).", "Our DFT code, r²SCAN DFPT Γ-point phonons, permittivity and Born charges with their ground state (36 atoms, 25 k-points, further k-points of its own for the field's response): 81 s on 16 vCPUs (AMD EPYC).", "pydefect, finite-size charge corrections, 21 runs: 2 to 3 s each on 4 vCPUs, summing to 55 s.", "Its runs, timed or not, include those on the perfect crystal, and any on an element, but not those behind its hull of competing phases."]}}